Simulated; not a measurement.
{"formula": "SrMnSbF", "space_group": "P4/nmm", "property": "surface energy and band edges", "of": {"face": "(1 1 0)", "termination": "half a plane of MnF, with SrSb at 1.53 Å beneath it as cut"}, "method": {"name": "r²SCAN on a slab, with HSE06 for the band edges that are marked so", "program": "dft", "known_error": "Magnets with a gap are untested, and on ten faces of other crystals ionisation energies were on average 0.8 eV too low in r²SCAN and 0.4 eV off in HSE06, and up to 1.7 and 1.1 too low."}, "notes": ["The slab was started in the crystal's magnetic order, and no other was tried at the face.", "The moments are sizes, for each element's outermost atoms, however deep those lie. Each is within a sphere whose radius is about 0.4 of its atom's shortest bond, so a change in that bond at the face changes the value by that alone.", "The cut leaves half of one plane on each side, and a face that ends in a whole plane can have very different values.", "The cut breaks 6.9 Mn–Sb (2.74 Å), 6.9 Sr–F (2.52 Å) and 6.9 Sr–Sb (3.53 Å) bonds per nm², besides 6.9 Mn–Mn (3.05 Å) contacts, for the two new faces together.", "The slab's atoms weren't shaken in DFT, so any distortion that orders the orbitals at the face may have been missed. In our tests with a U on six faces whose ions have a choice of orbitals, shaking lowered two surface energies, by 12 and 23%.", "The slab is bare and stoichiometric. A learned potential (PET-OMat) chose its cut and starting positions, from which r²SCAN relaxed it, with its middle held. A reconstruction may have been missed.", "The values leave out spin–orbit coupling.", "The remaining notes are on the crystal's structure and ground state.", "r²SCAN can choose the wrong magnetic order, or give one to a crystal that really has none."], "caution": "Some of these results are doubtful; see the notes after them.", "structure": {"origin_choice": 2, "cell": {"a": 4.319, "c": 9.483}, "sites": [["Sr", "2c", 0.25, 0.25, 0.3639], ["Mn", "2a", 0.75, 0.25, 0], ["Sb", "2c", 0.25, 0.25, 0.8222], ["F", "2b", 0.75, 0.25, 0.5]], "relaxed_in": "r²SCAN", "starting_structure": "a calculated one from the Materials Project", "slab": {"atoms": 48, "thickness_A": 18.3, "surface_cell": {"a": 6.11, "b": 9.48, "gamma": 90.0}}}, "values": {"surface_energy_J_per_m2": 1.0, "ionisation_energy_eV": 3.84, "electron_affinity_eV": 2.95, "ionisation_energy_hse06_eV": 4.04, "electron_affinity_hse06_eV": 2.58, "gap_at_face_eV": 0.89, "tensile_surface_stress_averaged_over_directions_N_per_m": 0.2, "outer_atoms_move_out_from_slab_middle_A": {"Mn": -0.19, "F": -0.36}, "moment_within_spheres_of_topmost_atoms_μB": {"Mn": 4.27}, "their_moment_within_spheres_in_the_crystal_μB": {"Mn": 4.12}}, "ground_state": {"method": "r²SCAN", "program": "dft", "energy_above_hull_meV_per_atom": 0, "magnetic_order": "antiferromagnetic"}, "notes_on_the_results": {"notes": ["Those differ slightly, which adds to the error of any difference between the runs, and can by itself fail a check.", "The remaining notes are on the crystal's structure and ground state.", "Without a U, the gap in r²SCAN of a compound with moments on an open d shell can be several times too narrow."]}, "run_times": {"this_property": ["The learned potential PET-OMat, first guess at the structure, which DFT may not use (8 atoms): 8 s on 4 vCPUs (AMD EPYC).", "The learned potential PET-OMat, screening and relaxations of candidate slabs, 5 runs (at most 96 atoms): from 21 s (1 face) to 2.3 min (12 faces) on 16 vCPUs (AMD EPYC), summing to 5.0 min.", "r²SCAN single point, 2 runs (48 atoms, spin-polarised, cell with vacuum): 3.9 min (25 k-points) and 13 min (81 k-points) on 16 vCPUs (AMD EPYC).", "r²SCAN single point, 5 runs (spin-polarised): from 33 s (8 atoms, 180 k-points) to 74 s (24 atoms, 8 k-points, cell with vacuum) on 4 vCPUs (Intel Xeon), summing to 4.0 min.", "r²SCAN single point, 12 runs (spin-polarised): from 13 s (24 atoms, 8 k-points, cell with vacuum) to 2.2 min (48 atoms, 15 k-points, cell with vacuum) on 16 vCPUs, summing to 7.2 min.", "r²SCAN relaxation in a fixed cell, 8 runs (spin-polarised, cell with vacuum): from 30 s (24 atoms, 18 k-points, 5 steps) to 3.2 min (40 atoms, 18 k-points, 5 steps) on 16 vCPUs, summing to 14 min.", "r²SCAN single point with band energies, 4 runs (spin-polarised, cell with vacuum): from 82 s to 6.7 min (both of those: 40 atoms, 21 k-points, bands at 21 k-points) on 16 vCPUs, summing to 14 min.", "r²SCAN single point with band energies, 2 runs (8 atoms, bands at 1 k-point, spin-polarised): 18 s (75 k-points) and 22 s (147 k-points) on 4 vCPUs (Intel Xeon).", "HSE06 single point with band energies (8 atoms, 75 k-points, bands at 1 k-point, spin-polarised): 15 s on 16 vCPUs (AMD EPYC).", "HSE06 single point, 4 runs (spin-polarised, cell with vacuum): from 80 s to 4.2 min (both of those: 24 atoms, 8 k-points) on 16 vCPUs, summing to 13 min.", "Together these used 19 vCPU-hours.", "These runs were for 5 cuts of its faces together."]}}